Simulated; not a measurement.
{"material": "amorphous SiO₂/largely crystalline HfO₂ with an oxide layer of 50% Mg and 50% Po, at 10.9×10¹⁴ cations/cm²", "family": "thinner and thicker dipole layers between amorphous silica and largely crystalline hafnia", "design": {"dopant": "Mg", "codopant": "Po", "share": 50, "cations": 12}, "added_cations_1e14_per_cm2": {"Mg": 5.44, "Po": 5.44}, "method": "Learned potentials made this structure. NEP89 quenched the two films, and PET-MAD relaxed them, and then, with every mass set to 25 u, melted the middle of the stack at 5000 K, held it at 3200 K for 4.5 ps, cooled it to 1400 K in 9 ps and then to 100 K, and relaxed it. r²SCAN at 500 eV (PAW, Γ point, dipole correction) then relaxed it for up to 12 steps, towards 0.12 eV/Å. Atoms tagged 0 stayed where the potentials put them, and those tagged 2 moved as one body. The undoped stacks' and crystalline oxides' values were calculated beforehand in the DFT code, with the same PAW files. A threshold shift is the vacuum step of a blank, which is the same stack with a layer of HfO₂, less this stack's. The blank's layer has as many cations as this one. What HSE06 adds to the blank is taken from a blank with eight. No cell was tested for whether bonds still join the silica to the hafnia.", "check_against_measurements": "At this dose the method failed its check. With La, Al and Y, mean shifts from the blank were 0.37 V off, where predicting no shift gives 0.29, though the three came out in the measured order. From the stack with no layer, which wasn't the check's zero, they were 0.20 V off. The measured values were interpolated or scaled from other doses, and the other elements and quantities are unchecked at this one. Measured with Mg alone, in other stacks: −0.2 V (Ritzenthaler et al., ICICDT 2015) and −0.5 V (Sato et al., VLSI Symposium 2008), both at unknown doses. No measured shift was compared for Po.", "limits": "There is no silicon channel, gate metal or fixed charge, and the layer was put at the interface by hand. The potentials have no explicit long-range electrostatics. PET-MAD's energies favour large dipoles more than r²SCAN's do, so it probably exaggerates differences between layers. The slab's free faces can set its gap. The melt's height is fixed by an assumed volume for each oxide, which the added thickness mostly repeats.", "note": "This is one small glass. Its step scatters from glass to glass by 0.6 to 1.2 V, depending on the layer, so only the mean of many is a prediction. A state's shares are as the DFT code divides it among the atoms, and another division would give other shares.", "zero_of_the_shifts": "The blank only adds HfO₂ to HfO₂, which should shift nothing, yet its vacuum step lies 0.41 ± 0.05 V from that of the stack with no layer, for an unknown cause. So the zero of these shifts is unsure by about that much, and those from the blank were mostly more negative than the measured ones.", "threshold_shift_of_all_cells_V": {"mean": -0.661, "standard_error": 0.072, "cells": 127, "mean_from_the_stack_with_no_layer": -0.252}, "r2SCAN": {"vacuum_step_hafnia_less_silica_eV": -1.156, "slab_gap_eV": 2.757, "highest_filled_state_shares": {"O": 0.95, "Si": 0.04, "Hf": 0.0, "Mg": 0.02, "Po": 0.0}, "lowest_empty_state_shares": {"O": 0.5, "Si": 0.01, "Hf": 0.01, "Mg": 0.01, "Po": 0.46}, "threshold_shift_V": -0.297, "largest_force_left_eV_per_angstrom": 0.065, "dopants": {"Mg": {"effective_coordination_number": 4.32, "oxygen_bond_angstrom": 2.008, "share_of_its_oxygens_on_Si": 0.5, "share_of_its_oxygens_on_Hf": 0.42}, "Po": {"effective_coordination_number": 4.17, "oxygen_bond_angstrom": 2.134, "share_of_its_oxygens_on_Si": 0.43, "share_of_its_oxygens_on_Hf": 0.39}}, "Si_O_Si_bridges": 38, "oxygens_on_one_Si": 20, "O_O_bonds": 0}, "structure_from_the_learned_potentials": {"cell_angstrom": [10.5, 10.5, 30.0], "elements": "O Si O Si O O Si Si O Si O Si O O O O Si O O O O Si Si O O O Si O O O O O Si O O O O Si O O O O Si O O Si Si Si O O O Si O O Si O O O O O O Si Si O O O O O Si Si Si Si O O O O O Hf O Hf O Hf O O O O Hf O O O Hf O O O Hf Hf O O O O O Hf O O O Hf O O O O O Hf Hf Hf Hf Hf Hf O O Hf O O O O Hf Hf O Hf O O Hf O Hf O O O O Hf Hf Hf O O O O O Mg O Po Mg Po Mg O O Po O Mg O O O Po Mg O O O O O Po Po O O O Mg O O", "tags": "110001111000001110101000011001101010100010010100000011001001111111111100121211121111221212211211111221221222122112122122212212122222111122121211111111111111111111111111111111", "positions_angstrom": [[6.839, 5.642, 18.872], [6.084, 1.055, 13.225], [5.775, 4.204, 5.56], [0.482, 7.724, 6.203], [7.397, 4.171, 7.57], [3.2, 3.957, 9.992], [6.526, 1.2, 10.412], [2.739, 9.554, 15.841], [9.335, 10.06, 17.102], [7.151, 4.893, 6.123], [1.87, 5.605, 8.438], [2.647, 4.184, 8.449], [4.549, 8.046, 6.461], [10.038, 4.964, 7.435], [7.004, 2.54, 9.652], [5.628, 6.464, 11.401], [7.111, 6.983, 11.4], [0.224, 9.252, 5.659], [7.616, 7.922, 10.116], [6.677, 8.81, 7.574], [4.919, 1.357, 10.432], [1.114, 0.074, 6.111], [10.056, 5.0, 5.803], [2.691, 8.866, 8.364], [0.391, 0.531, 7.48], [1.089, 2.776, 10.491], [2.434, 3.223, 11.25], [0.072, 7.45, 7.779], [1.223, 1.496, 5.33], [10.326, 6.003, 10.011], [7.095, 1.122, 11.93], [8.544, 4.627, 5.299], [2.527, 8.688, 9.984], [0.797, 4.043, 5.323], [2.964, 1.857, 11.945], [3.434, 2.932, 5.614], [6.846, 10.354, 9.633], [5.918, 7.465, 7.092], [4.088, 4.281, 7.713], [10.306, 6.548, 5.321], [1.997, 9.709, 14.369], [8.363, 1.619, 7.665], [0.286, 5.98, 8.459], [9.23, 3.191, 11.203], [2.669, 10.062, 6.165], [9.367, 9.078, 15.804], [9.507, 0.617, 8.287], [7.537, 9.067, 8.92], [5.611, 6.534, 8.384], [2.092, 7.518, 6.151], [8.942, 9.605, 8.392], [4.738, 3.371, 6.517], [6.894, 0.518, 14.49], [9.766, 1.062, 9.802], [7.131, 2.637, 8.054], [1.788, 3.089, 7.577], [8.034, 5.612, 11.508], [5.706, 2.26, 7.287], [6.842, 6.506, 6.155], [8.089, 3.594, 13.375], [3.198, 9.935, 10.769], [10.269, 1.981, 10.996], [7.128, 7.46, 14.429], [7.904, 6.056, 14.729], [7.342, 7.807, 12.848], [2.72, 4.54, 17.156], [5.599, 7.575, 14.988], [3.025, 7.207, 10.384], [3.946, 0.647, 11.49], [8.864, 4.417, 12.172], [1.808, 2.898, 5.939], [3.081, 8.616, 6.799], [3.789, 2.918, 18.881], [2.065, 9.079, 24.697], [6.772, 3.004, 18.623], [5.565, 9.077, 24.693], [5.532, 8.008, 20.67], [0.451, 6.773, 20.454], [7.169, 3.033, 15.664], [3.816, 2.679, 24.259], [5.536, 2.735, 20.846], [3.826, 1.645, 20.574], [0.726, 2.868, 18.559], [7.206, 0.322, 19.02], [3.818, 4.149, 22.868], [7.318, 4.148, 22.877], [0.538, 9.737, 13.095], [2.074, 6.636, 24.642], [2.133, 8.046, 20.767], [0.315, 4.152, 22.88], [7.315, 2.675, 24.264], [1.785, 10.079, 17.101], [5.581, 0.24, 21.06], [9.065, 6.635, 24.648], [3.83, 6.872, 20.587], [0.279, 1.847, 20.55], [5.803, 4.879, 16.55], [5.478, 2.541, 13.466], [2.073, 2.84, 20.757], [2.069, 3.827, 24.689], [7.319, 1.422, 22.678], [5.577, 9.523, 19.369], [3.824, 6.677, 22.683], [0.308, 1.426, 22.682], [9.021, 2.754, 20.486], [5.568, 5.266, 23.165], [0.313, 9.397, 22.883], [7.318, 6.675, 22.686], [4.169, 10.216, 15.83], [3.814, 9.397, 22.876], [9.063, 3.826, 24.697], [0.593, 1.403, 17.161], [2.16, 4.292, 19.188], [3.817, 7.928, 24.27], [2.04, 9.532, 19.361], [0.315, 7.93, 24.277], [9.065, 5.267, 23.173], [2.047, 0.26, 20.999], [5.567, 1.383, 24.629], [7.316, 7.927, 24.273], [3.814, 1.422, 22.677], [9.08, 0.213, 20.987], [7.318, 9.394, 22.879], [5.567, 6.633, 24.643], [9.033, 9.754, 19.174], [0.314, 2.679, 24.267], [3.717, 8.162, 18.817], [5.566, 0.011, 23.16], [0.318, 6.678, 22.691], [9.063, 9.078, 24.701], [2.064, 0.014, 23.166], [5.563, 3.825, 24.69], [7.233, 6.667, 20.554], [2.178, 2.118, 16.092], [7.809, 8.288, 19.574], [9.118, 5.943, 20.934], [2.064, 1.387, 24.634], [9.064, 0.014, 23.167], [7.272, 1.756, 20.509], [2.068, 5.268, 23.167], [3.9, 5.52, 19.158], [9.062, 1.384, 24.64], [3.854, 0.16, 19.155], [5.56, 5.528, 21.13], [5.883, 8.709, 17.45], [4.602, 6.139, 9.882], [3.581, 3.971, 14.755], [1.588, 3.689, 14.406], [9.901, 6.377, 14.414], [4.636, 7.117, 17.05], [5.396, 4.247, 19.603], [0.084, 1.029, 12.27], [9.756, 10.065, 14.541], [7.632, 4.323, 17.426], [2.284, 4.344, 12.4], [5.996, 9.674, 15.671], [0.13, 8.444, 19.338], [0.352, 0.453, 19.055], [10.494, 7.768, 13.022], [3.968, 3.036, 16.685], [8.471, 1.756, 14.764], [10.227, 7.718, 15.942], [0.946, 5.42, 15.199], [7.833, 8.617, 15.382], [1.062, 8.66, 10.83], [4.803, 0.136, 12.771], [1.039, 6.6, 11.592], [6.283, 4.264, 14.266], [2.028, 5.488, 21.002], [9.984, 2.222, 15.817], [2.81, 7.874, 16.187], [1.212, 6.582, 16.784], [0.908, 5.895, 18.672], [10.193, 5.097, 12.83]]}, "structure_after_r2SCAN": {"cell_angstrom": [10.5, 10.5, 30.0], "elements": "O Si O Si O O Si Si O Si O Si O O O O Si O O O O Si Si O O O Si O O O O O Si O O O O Si O O O O Si O O Si Si Si O O O Si O O Si O O O O O O Si Si O O O O O Si Si Si Si O O O O O Hf O Hf O Hf O O O O Hf O O O Hf O O O Hf Hf O O O O O Hf O O O Hf O O O O O Hf Hf Hf Hf Hf Hf O O Hf O O O O Hf Hf O Hf O O Hf O Hf O O O O Hf Hf Hf O O O O O Mg O Po Mg Po Mg O O Po O Mg O O O Po Mg O O O O O Po Po O O O Mg O O", "tags": "110001111000001110101000011001101010100010010100000011001001111111111100121211121111221212211211111221221222122112122122212212122222111122121211111111111111111111111111111111", "positions_angstrom": [[6.693, 6.26, 18.621], [5.979, 1.275, 13.166], [5.775, 4.204, 5.56], [0.482, 7.724, 6.203], [7.397, 4.171, 7.57], [3.241, 4.023, 9.982], [6.48, 1.213, 10.38], [2.586, 9.878, 15.738], [9.156, 10.445, 16.922], [7.151, 4.893, 6.123], [1.87, 5.605, 8.438], [2.647, 4.184, 8.449], [4.549, 8.046, 6.461], [10.038, 4.964, 7.435], [6.985, 2.554, 9.647], [5.555, 6.513, 11.423], [7.034, 7.063, 11.379], [0.224, 9.252, 5.659], [7.586, 7.935, 10.094], [6.677, 8.81, 7.574], [4.869, 1.352, 10.356], [1.114, 0.074, 6.111], [10.056, 5.0, 5.803], [2.691, 8.866, 8.364], [0.391, 0.531, 7.48], [1.068, 2.911, 10.359], [2.382, 3.336, 11.193], [0.072, 7.45, 7.779], [1.223, 1.496, 5.33], [10.332, 6.022, 10.011], [7.024, 1.205, 11.906], [8.544, 4.627, 5.299], [2.474, 8.744, 9.972], [0.797, 4.043, 5.323], [2.91, 1.971, 11.873], [3.434, 2.932, 5.614], [6.849, 10.36, 9.639], [5.918, 7.465, 7.092], [4.088, 4.281, 7.713], [10.306, 6.548, 5.321], [1.859, 9.983, 14.256], [8.363, 1.619, 7.665], [0.286, 5.98, 8.459], [9.21, 3.335, 11.123], [2.669, 10.062, 6.165], [9.211, 9.403, 15.679], [9.507, 0.617, 8.287], [7.537, 9.067, 8.92], [5.611, 6.534, 8.384], [2.092, 7.518, 6.151], [8.942, 9.605, 8.392], [4.738, 3.371, 6.517], [6.75, 0.85, 14.494], [9.758, 1.116, 9.786], [7.131, 2.637, 8.054], [1.788, 3.089, 7.577], [7.96, 5.71, 11.458], [5.706, 2.26, 7.287], [6.842, 6.506, 6.155], [7.97, 3.75, 13.282], [3.12, 9.992, 10.787], [10.25, 2.133, 10.901], [6.986, 7.706, 14.365], [7.752, 6.295, 14.715], [7.273, 7.952, 12.772], [2.62, 5.017, 16.974], [5.467, 7.882, 14.876], [2.968, 7.269, 10.431], [3.872, 0.734, 11.45], [8.816, 4.535, 12.111], [1.808, 2.898, 5.939], [3.081, 8.616, 6.799], [3.712, 3.498, 18.746], [1.94, 9.66, 24.521], [6.667, 3.582, 18.508], [5.441, 9.657, 24.517], [5.381, 8.569, 20.495], [0.314, 7.306, 20.292], [6.979, 3.41, 15.587], [3.692, 3.26, 24.083], [5.419, 3.296, 20.706], [3.714, 2.192, 20.413], [0.633, 3.377, 18.358], [7.086, 0.897, 18.829], [3.694, 4.73, 22.692], [7.193, 4.728, 22.702], [0.402, 9.939, 13.003], [1.95, 7.216, 24.466], [1.987, 8.598, 20.623], [0.19, 4.732, 22.705], [7.19, 3.255, 24.088], [1.622, 10.486, 16.947], [5.468, 0.804, 20.874], [8.94, 7.216, 24.473], [3.684, 7.44, 20.432], [0.15, 2.378, 20.387], [5.565, 5.284, 16.412], [5.375, 2.784, 13.27], [1.945, 3.393, 20.579], [1.944, 4.408, 24.513], [7.195, 2.003, 22.502], [5.475, 10.081, 19.193], [3.699, 7.258, 22.507], [0.183, 2.006, 22.507], [8.914, 3.315, 20.307], [5.444, 5.847, 22.99], [0.188, 9.978, 22.708], [7.194, 7.256, 22.511], [4.025, 10.515, 15.724], [3.689, 9.978, 22.701], [8.939, 4.407, 24.521], [0.521, 1.869, 17.003], [2.023, 4.811, 19.016], [3.692, 8.509, 24.094], [1.899, 10.054, 19.213], [0.19, 8.511, 24.101], [8.941, 5.848, 22.997], [1.913, 0.822, 20.818], [5.442, 1.964, 24.453], [7.191, 8.508, 24.097], [3.69, 2.003, 22.502], [8.958, 0.787, 20.806], [7.193, 9.975, 22.703], [5.442, 7.214, 24.467], [8.891, 10.298, 19.007], [0.189, 3.26, 24.091], [3.551, 8.704, 18.661], [5.442, 0.592, 22.984], [0.193, 7.258, 22.516], [8.939, 9.659, 24.525], [1.939, 0.595, 22.99], [5.438, 4.406, 24.514], [7.091, 7.234, 20.386], [2.125, 2.548, 16.005], [7.64, 8.881, 19.454], [8.973, 6.505, 20.748], [1.939, 1.968, 24.458], [8.939, 0.595, 22.991], [7.156, 2.32, 20.35], [1.944, 5.848, 22.991], [3.8, 6.118, 18.927], [8.937, 1.965, 24.464], [3.727, 0.714, 18.978], [5.427, 6.093, 20.935], [5.77, 9.103, 17.36], [4.542, 6.183, 9.873], [3.527, 4.346, 14.615], [1.5, 4.014, 14.358], [9.747, 6.65, 14.316], [4.46, 7.535, 17.042], [5.268, 4.797, 19.456], [0.094, 1.254, 12.207], [9.599, 10.349, 14.388], [7.426, 4.878, 17.244], [2.147, 4.491, 12.284], [5.836, 9.929, 15.541], [-0.032, 8.971, 19.214], [0.213, 0.97, 18.875], [10.388, 7.963, 12.916], [3.914, 3.534, 16.572], [8.315, 2.084, 14.742], [10.082, 8.053, 15.82], [0.861, 5.774, 15.049], [7.697, 8.896, 15.262], [0.974, 8.741, 10.704], [4.726, 0.298, 12.759], [0.972, 6.74, 11.57], [6.164, 4.498, 14.064], [1.933, 6.039, 20.81], [9.911, 2.642, 15.628], [2.642, 8.221, 16.107], [1.096, 6.965, 16.617], [0.76, 6.388, 18.514], [10.096, 5.251, 12.809]]}, "run_times": ["melt and quench of 2 cells with the learned potential PET-MAD, 64 runs (174 atoms): 2,159 to 5,844 s each on 4 vCPUs (AMD EPYC, Intel Xeon).", "r²SCAN relaxation, 128 runs (174 atoms): 508 to 2,954 s each on 16 vCPUs (AMD EPYC, Intel Xeon).", "HSE06 single point, 4 runs (174 atoms): 959 to 1,443 s each on 16 vCPUs (AMD EPYC)."]}